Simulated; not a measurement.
{"formula": "Ba2GeO2S2", "space_group": "P2_1/m", "property": "infrared spectrum", "method": {"name": "r²SCAN, from the harmonic vibrations at Γ and the Born charges", "program": "dft", "known_error": "In our tests of r²SCAN on 200 measured infrared and Raman lines of 41 crystals, half of the frequencies were within 1.6% and nine in ten within 7%, soft ones worst, but no intensity was compared with a measurement."}, "notes": ["By symmetry, the optical modes are 13Ag + 8Bg, seen in Raman spectra alone; and 7Au + 11Bu, seen in infrared spectra alone.", "Only a few kinds of bond are examined in naming a mode's motion, so it may also stretch others.", "The lines are at their harmonic, transverse frequencies. Stability away from Γ wasn't calculated. Intensities are areas, averaged over directions and for a mole of the formula as it's written. A relative one has the largest as 100, and is null where symmetry forbids the line. Brackets give the direction of the field that is absorbed. Only the main shares of the kinetic energy are given.", "The remaining notes are on the crystal's structure and ground state.", "The gap in r²SCAN is typically 20 to 30% too narrow, by our tests."], "caution": "Some of these results are doubtful; see the notes after them.", "values": {"infrared_active_lines": 18, "strongest_line_cm-1": 666, "its_intensity_km_per_mol": 491, "total_intensity_km_per_mol": 2949, "highest_polar_longitudinal_frequency_cm-1": 715, "lines": [{"frequency_cm-1": 52, "symmetry": "Ag", "relative_intensity": null, "raman_active": true, "kinetic_energy": "Ba 87%"}, {"frequency_cm-1": 64, "symmetry": "Au (∥ b)", "relative_intensity": 0, "raman_active": false, "kinetic_energy": "Ba 95%"}, {"frequency_cm-1": 70, "symmetry": "Bu (⊥ b)", "relative_intensity": 0, "raman_active": false, "kinetic_energy": "Ba 96%"}, {"frequency_cm-1": 76, "symmetry": "Bg", "relative_intensity": null, "raman_active": true, "kinetic_energy": "Ba 56%, Ge 26%"}, {"frequency_cm-1": 80, "symmetry": "Ag", "relative_intensity": null, "raman_active": true, "kinetic_energy": "Ba 87%"}, {"frequency_cm-1": 86, "symmetry": "Ag", "relative_intensity": null, "raman_active": true, "kinetic_energy": "Ba 80%"}, {"frequency_cm-1": 89, "symmetry": "Bg", "relative_intensity": null, "raman_active": true, "kinetic_energy": "Ba 88%"}, {"frequency_cm-1": 107, "symmetry": "Ag", "relative_intensity": null, "raman_active": true, "kinetic_energy": "Ba 90%"}, {"frequency_cm-1": 115, "symmetry": "Bu (⊥ b)", "relative_intensity": 15, "raman_active": false, "kinetic_energy": "S 55%, Ba 39%"}, {"frequency_cm-1": 119, "symmetry": "Bu (⊥ b)", "relative_intensity": 21, "raman_active": false, "kinetic_energy": "Ba 59%, Ge 20%"}, {"frequency_cm-1": 125, "symmetry": "Au (∥ b)", "relative_intensity": 8, "raman_active": false, "kinetic_energy": "S 64%, O 25%", "motion": "turns GeO₂S₂ groups"}, {"frequency_cm-1": 126, "symmetry": "Ag", "relative_intensity": null, "raman_active": true, "kinetic_energy": "Ge 48%, S 32%", "motion": "shifts GeO₂S₂ groups"}, {"frequency_cm-1": 126, "symmetry": "Au (∥ b)", "relative_intensity": 55, "raman_active": false, "kinetic_energy": "O 42%, Ge 28%, Ba 27%"}, {"frequency_cm-1": 129, "symmetry": "Ag", "relative_intensity": null, "raman_active": true, "kinetic_energy": "S 59%, Ba 18%, Ge 15%"}, {"frequency_cm-1": 130, "symmetry": "Bu (⊥ b)", "relative_intensity": 52, "raman_active": false, "kinetic_energy": "Ba 37%, S 33%, Ge 21%", "motion": "shifts GeO₂S₂ groups"}, {"frequency_cm-1": 135, "symmetry": "Ag", "relative_intensity": null, "raman_active": true, "kinetic_energy": "S 43%, Ba 25%, Ge 20%"}, {"frequency_cm-1": 137, "symmetry": "Bu (⊥ b)", "relative_intensity": 21, "raman_active": false, "kinetic_energy": "S 43%, Ba 41%"}, {"frequency_cm-1": 141, "symmetry": "Au (∥ b)", "relative_intensity": 0, "raman_active": false, "kinetic_energy": "S 83%", "motion": "turns GeO₂S₂ groups"}, {"frequency_cm-1": 143, "symmetry": "Bg", "relative_intensity": null, "raman_active": true, "kinetic_energy": "S 72%, Ba 16%", "motion": "turns GeO₂S₂ groups"}, {"frequency_cm-1": 144, "symmetry": "Bg", "relative_intensity": null, "raman_active": true, "kinetic_energy": "Ba 39%, O 30%, Ge 23%"}, {"frequency_cm-1": 161, "symmetry": "Bg", "relative_intensity": null, "raman_active": true, "kinetic_energy": "S 68%, O 30%", "motion": "turns GeO₂S₂ groups"}, {"frequency_cm-1": 181, "symmetry": "Ag", "relative_intensity": null, "raman_active": true, "kinetic_energy": "S 79%", "motion": "bends GeO₂S₂ groups"}, {"frequency_cm-1": 190, "symmetry": "Bu (⊥ b)", "relative_intensity": 2, "raman_active": false, "kinetic_energy": "S 65%, Ge 25%", "motion": "bends GeO₂S₂ groups"}, {"frequency_cm-1": 239, "symmetry": "Au (∥ b)", "relative_intensity": 31, "raman_active": false, "kinetic_energy": "O 46%, Ge 32%, S 21%", "motion": "bends GeO₂S₂ groups"}, {"frequency_cm-1": 247, "symmetry": "Bg", "relative_intensity": null, "raman_active": true, "kinetic_energy": "O 52%, Ge 25%, S 23%", "motion": "bends GeO₂S₂ groups"}, {"frequency_cm-1": 256, "symmetry": "Au (∥ b)", "relative_intensity": 3, "raman_active": false, "kinetic_energy": "O 88%", "motion": "bends GeO₂S₂ groups"}, {"frequency_cm-1": 262, "symmetry": "Bg", "relative_intensity": null, "raman_active": true, "kinetic_energy": "O 84%", "motion": "bends GeO₂S₂ groups"}, {"frequency_cm-1": 318, "symmetry": "Bu (⊥ b)", "relative_intensity": 93, "raman_active": false, "kinetic_energy": "O 71%", "motion": "bends GeO₂S₂ groups"}, {"frequency_cm-1": 334, "symmetry": "Ag", "relative_intensity": null, "raman_active": true, "kinetic_energy": "O 78%", "motion": "bends GeO₂S₂ groups"}, {"frequency_cm-1": 371, "symmetry": "Bu (⊥ b)", "relative_intensity": 44, "raman_active": false, "kinetic_energy": "O 85%", "motion": "bends GeO₂S₂ groups"}, {"frequency_cm-1": 372, "symmetry": "Ag", "relative_intensity": null, "raman_active": true, "kinetic_energy": "O 78%, S 17%", "motion": "bends GeO₂S₂ groups"}, {"frequency_cm-1": 396, "symmetry": "Bu (⊥ b)", "relative_intensity": 37, "raman_active": false, "kinetic_energy": "S 77%, Ge 20%", "motion": "stretches Ge–S symmetrically"}, {"frequency_cm-1": 397, "symmetry": "Ag", "relative_intensity": null, "raman_active": true, "kinetic_energy": "S 73%, Ge 23%", "motion": "stretches Ge–S symmetrically"}, {"frequency_cm-1": 417, "symmetry": "Bu (⊥ b)", "relative_intensity": 70, "raman_active": false, "kinetic_energy": "S 62%, Ge 38%", "motion": "stretches Ge–S antisymmetrically"}, {"frequency_cm-1": 423, "symmetry": "Ag", "relative_intensity": null, "raman_active": true, "kinetic_energy": "S 59%, Ge 39%", "motion": "stretches Ge–S antisymmetrically"}, {"frequency_cm-1": 666, "symmetry": "Au (∥ b)", "relative_intensity": 100, "raman_active": false, "kinetic_energy": "O 81%, Ge 19%", "motion": "stretches Ge–O antisymmetrically"}, {"frequency_cm-1": 666, "symmetry": "Bg", "relative_intensity": null, "raman_active": true, "kinetic_energy": "O 80%, Ge 19%", "motion": "stretches Ge–O antisymmetrically"}, {"frequency_cm-1": 694, "symmetry": "Ag", "relative_intensity": null, "raman_active": true, "kinetic_energy": "O 90%", "motion": "stretches Ge–O symmetrically"}, {"frequency_cm-1": 700, "symmetry": "Bu (⊥ b)", "relative_intensity": 48, "raman_active": false, "kinetic_energy": "O 90%", "motion": "stretches Ge–O symmetrically"}]}, "structure": {"cell": {"a": 6.651, "b": 6.207, "c": 8.037, "beta": 107.91}, "sites": [["Ba", "2e", 0.1878, 0.25, 0.0347], ["Ba", "2e", 0.2089, 0.25, 0.5516], ["Ge", "2e", 0.7728, 0.25, 0.1984], ["O", "4f", 0.0546, 0.5249, 0.7537], ["S", "2e", 0.5955, 0.25, 0.3875], ["S", "2e", 0.6207, 0.25, 0.914]], "relaxed_in": "r²SCAN", "starting_structure": "a calculated one from the Open Quantum Materials Database"}, "ground_state": {"method": "r²SCAN", "program": "dft", "energy_above_hull_meV_per_atom": 16, "magnetic_order": "none"}, "notes_on_the_results": {"notes": ["The second strongest line, at 318 cm⁻¹, is 93% as strong as the strongest, so a small error could make them change places.", "The Born charges, as means over directions and each element's atoms, are 2.67 for Ba, 2.63 for Ge, −2.16 for O and −1.82 for S. A line's dipole needn't follow from the mean Born charges, since their principal values run from 2.15 to 3.10 for Ba, from 2.21 to 3.20 for Ge and from −2.52 to −1.50 for S."]}, "run_times": {"this_property": ["r²SCAN DFPT Γ-point phonons, permittivity and Born charges with their ground state (14 atoms, 30 k-points, further k-points of its own for the field's response): 28 s on 16 vCPUs (AMD EPYC)."]}}